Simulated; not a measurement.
{"formula": "ZrO2", "space_group": "P4_2/nmc", "property": "point defect", "of": {"defect": "interstitial P"}, "method": {"name": "r²SCAN supercell at one k-point, searched from several starting structures in PBEsol, corrected for its size, and set against HSE06's band edges", "program": "VASP 6.6.1, with our DFT code for the band edges and the permittivity, and pydefect 0.10.1 for the correction", "known_error": "This sort of defect wasn't checked systematically, but donors' levels deeper than 0.1 eV were 0.4 eV from measured ones on average, and anion vacancies' 0.6 eV; formation energies were 0.5 eV off for Schottky and Frenkel pairs, nearly all in halides, and a like calculation of neutral oxygen vacancies was 0.8 eV off."}, "notes": ["Charges from +5 to −3 were calculated, in a supercell of 60 atoms whose images lie 9.6 Å apart. There, at one mean-value k-point, away from Γ, VASP relaxed 30 defect structures with PBEsol, and then, with r²SCAN, the best at each charge that the defect held. A relaxation stops, often at its first step in the second functional, once it is predicted to gain under 4 meV more in the first or 8 meV in the second, and that gain is counted. One that runs out of steps may have up to 50 meV left. The size correction (after Kumagai and Oba) uses a static permittivity of 18 to 75 by axis.", "Each charge's spin was chosen at a k-point that splits degenerate levels, and in PBEsol unless another came close there, so a higher one may be the true one. Only its likeliest places were calculated, so a lower one may have been missed. Only the nearest neighbours are listed, so longer bonds may be left out.", "The remaining notes are on the crystal's structure and ground state.", "The gap in r²SCAN is typically 20 to 30% too narrow, by our tests."], "caution": "Some of these results are doubtful; see the notes after them.", "values": {"stable_charges": null, "transition_levels": null, "formation_energy_with_fermi_level_at_valence_band_top_eV": null, "formation_energy_with_fermi_level_in_mid_gap_eV": null}, "structure": {"origin_choice": 2, "cell": {"a": 3.601, "c": 5.228}, "sites": [["Zr", "2a", 0.75, 0.25, 0.75], ["O", "4d", 0.25, 0.25, 0.0532]], "relaxed_in": "r²SCAN", "starting_structure": "a calculated one from the Materials Project"}, "ground_state": {"method": "r²SCAN", "program": "our DFT code", "energy_above_hull_meV_per_atom": 27, "magnetic_order": "none"}, "notes_on_the_results": {"notes": ["The band edges are HSE06's, by our DFT code, 5.7 eV apart. Aligned by the mean electrostatic potential, HSE06's valence-band top lies 0.73 eV below r²SCAN's, and its conduction-band bottom 0.39 eV above r²SCAN's, whose gap is 4.59 eV with the supercell's settings. Unless it is said below, a deep level stays put while those edges move, so its depth changes by that edge's shift.", "The defect's levels aren't settled, since at a charge of +2 the whole cell rearranged. Started from the same rearrangement, the perfect supercell gains nothing that matters in PBEsol, so the rearrangement is the defect's own, and reaches too far for this cell.", "The study goes on without counting those runs of the defect, so none of the numbers below is settled. As the Fermi level rises through the gap, the defect's charge goes from +5 to +3, then −1, then −3. (+5/+3) lies 3.48 eV above the valence-band top and 2.22 eV below the conduction-band bottom. It takes more than one electron at once (negative U), and there the charge +4 lies 1.46 eV higher. (+3/−1) lies 4.06 eV above the valence-band top and 1.65 eV below the conduction-band bottom. It takes more than one electron at once (negative U), and there the charge +2 lies 0.34 eV higher with its electron self-trapped (and its self-interaction taken out), +1 lies 0.41 eV higher and 0 lies 0.92 eV higher. (−1/−3) lies 4.21 eV above the valence-band top and 1.49 eV below the conduction-band bottom. It takes more than one electron at once (negative U), and there the charge −2 lies 0.35 eV higher.", "At a charge of −3, it has 5 Zr at 2.42 to 2.77 Å and 7 O at 2.52 to 2.87 Å, and one O atom has moved 1.3 Å away from it. At a charge of −1, it has 1 O at 1.75 Å, and 2 O atoms have moved 1.0 to 1.2 Å away from it. At a charge of +3, it has 3 O at 1.57 to 1.64 Å, and one Zr atom has moved 1.7 Å away from it. At a charge of +5, it has 4 O at 1.54 Å.", "Formation energy, not settled: 1.75 eV with the Fermi level in mid-gap (−12.52 eV at the valence-band top and 1.99 eV at the conduction-band bottom), under the conditions of growth that favour the defect most, with a chemical potential, counted from the element at 0 K, of 0.00 eV for P, in equilibrium with elemental P. Where the energy is below zero, the defect would form until it had moved the Fermi level.", "At a charge of −3 the defect can capture a hole from the valence-band top, which frees 3.86 eV. Its luminescence isn't settled, since its levels aren't, so these numbers are only for information. The atoms then move, by 3.2 amu^½ Å in mass-weighted distance, and give 1.35 eV to phonons, so the emission peaks at 2.51 eV. Of that relaxation, 0.44 eV is the correction for the cell's size, mostly for the ions' polarisation beyond it. The motion and its forces are only those within the cell. By the forces that set off that motion, the phonons' mean energy is 43 meV, and so the Huang–Rhys factor is 31. That makes the band 0.57 eV wide at half its height in the cold, and 0.69 eV at 300 K. The two states' parabolas cross 1.2 eV up, which is the classical barrier to capture without light. Any error in HSE06's gap passes into these energies. This capture is at the level (−2/−3), 3.86 eV above the valence-band top and 1.85 eV below the conduction-band bottom. That isn't among the levels above, since the state at a charge of −2 misses being stable by 0.35 eV where it comes nearest. In that state, with one unpaired electron and 47% of the atoms' spin on one O and one P, it has 1 O at 1.98 Å and 1 Zr at 2.41 Å, and one O atom has moved 1.0 Å away from it.", "At a charge of +2 and −1 at least one starting structure didn't settle, or rearranged the whole cell, and is left out. At a charge of +5 the correction for the cell's size is 2.4 eV. It takes the charge as a point, and hasn't been tested here at so high a charge, so what rests on that state is less sure than usual.", "These further numbers aren't settled. Another state at a charge of +2 isn't counted, since the whole cell rearranged. If it is counted, then by r²SCAN's own states, at +5, +4, +3, +2, +1, 0, −1, −2 and −3, without the trapped one, the uncounted state at a charge of +2 misses being stable by 0.53 eV.", "No functional gave this defect settled charges or levels, so there are none to compare.", "Across a series of dopants between the atoms in this crystal, r²SCAN, HSE06 and DD-RSH-CAM mostly agree on the trend of the levels that all three give as values. Among 11 dopants, 33 pairs of those levels have the same charges and lie at least 5% of the gap apart in some functional, and all three put 28 of these pairs in the same order. That leaves out any level that one of them doesn't settle, on which they may agree less. On whether a dopant can turn positive, negative, both or neither anywhere in the gap, they agree for 10 of the 11 whose stable charges all three give.", "The remaining notes are on the crystal's structure and ground state.", "The crystal lies 27 meV per atom above another structure of this formula, a measured one (COD 2300296) in space group P2_1/c."]}, "run_times": {"this_property": ["Our DFT code, r²SCAN single point (6 atoms, 150 k-points): 6 s on 4 vCPUs (Intel Xeon).", "Our DFT code, HSE06 single point with band energies (6 atoms, 72 k-points, bands at 4 k-points): 11 s on 16 vCPUs (AMD EPYC).", "Our DFT code, r²SCAN single point with band energies (6 atoms, 256 k-points, bands at 4 k-points): 9 s on 4 vCPUs (Intel Xeon).", "Our DFT code, r²SCAN DFPT Γ-point phonons, permittivity and Born charges with their ground state (6 atoms, 150 k-points, further k-points of its own for the field's response): 19 s on 4 vCPUs (AMD EPYC).", "pydefect, finite-size charge corrections, 47 runs: 2 to 6 s each on 4 vCPUs (AMD EPYC), summing to 2.4 min.", "Its runs, timed or not, include those on the perfect crystal, and any on an element, but not those behind its hull of competing phases."]}}